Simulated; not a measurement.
{"formula": "Pu2Rh3As", "space_group": "R-3m", "property": "Bader charges", "method": {"name": "r²SCAN, with Bader's analysis of the density", "program": "our DFT code", "known_error": "In our tests on over 100 crystals, our DFT code's and VASP's mean charges of an element differed by 0.01 e in the median, and by about 0.3 e at most, in perchlorates, where our DFT code's match a calculation with all the electrons."}, "notes": ["A Bader charge is not an oxidation state: in a salt it's usually smaller, and in an alloy it also counts how the atoms share the space.", "Our own script averages the atoms' charges, and gives any maximum of the density on a bond between two like atoms of a non-metal or metalloid to those atoms.", "Electrons between the atoms, as in an electride, count as an atom's unless the density has a maximum there.", "The values leave out spin–orbit coupling.", "The remaining notes are on the crystal's structure and ground state.", "A partly filled 5f shell has several states in r²SCAN, and a calculation can end in one that is up to 0.1 eV per atom above the lowest, with another gap and another ranking of the magnetic orders. In our tests, r²SCAN's volumes for metals with moments on plutonium ran from 6% too small to 10% too large.", "The ground state's moments on plutonium are the spins alone, without the orbital moments that spin–orbit coupling brings. The real moments on plutonium, and their order, may be quite different, and in many such metals they vanish.", "DFT can miss strong correlation in the 5f bands of plutonium, so the real states at the Fermi level may be quite different.", "r²SCAN can give a metal moments that are too large, or that the real one lacks, and can choose the wrong order."], "caution": "The crystal's structure or ground state is in some doubt; see the notes after the results.", "structure": {"cell": {"a": 5.597, "c": 11.702}, "sites": [["Pu", "6c", 0, 0, 0.3803], ["Rh", "9d", 0.5, 0, 0.5], ["As", "3a", 0, 0, 0]], "relaxed_in": "r²SCAN", "starting_structure": "a calculated one from the Alexandria database"}, "values": {"mean_charges_e": {"Pu": 1.17, "Rh": -0.66, "As": -0.37}, "mean_basin_volumes_Å3": {"Pu": 18.9, "Rh": 17.3, "As": 16.2}}, "ground_state": {"method": "r²SCAN", "program": "our DFT code", "energy_above_hull_meV_per_atom": 15, "magnetic_order": "antiferromagnetic"}, "notes_on_the_results": {"notes": ["The remaining notes are on the crystal's structure and ground state.", "In its magnetic order, a distortion strains the crystal by up to 0.6% and shifts atoms by up to 0.02 Å, which is averaged out in the structure that is given."]}, "run_times": {"this_property": ["Our DFT code, r²SCAN single point with Bader charges (12 atoms, 420 k-points, spin-polarised): 3.1 min on 16 vCPUs (Intel Xeon)."]}}